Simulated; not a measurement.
{"formula": "CaMn2F10", "space_group": "C2", "property": "magnetic ground state among collinear orders", "method": {"name": "r²SCAN+U (U = 1.7 eV on Mn)", "program": "dft", "known_error": "On oxides and halides with a U in our tests, it told rightly whether a magnet has a net moment or is an antiferromagnet in 158 of 184, missed measured ordered moments by 0.3 μB on average, and gave an order to 10 of 11 that really have none. Its competing phases and elements may have used any of our builds. Put on one zero, their energies agreed within 0.13 meV per atom in nine of ten, but about one magnetic run in fifty ended in another state."}, "notes": ["The moments are spins alone, and a site's is that within a sphere whose radius is about 0.4 of its atom's shortest bond.", "A label such as F3 counts that element's sites, in the structure's order.", "In our tests on five chlorides and bromides, the gap in r²SCAN with a U was up to 1.5 eV too narrow. We have tested no fluoride, whose gap may be several eV too narrow."], "caution": "Some of these results are doubtful; see the notes after them.", "structure": {"cell": {"a": 8.849, "b": 6.466, "c": 7.251, "beta": 115.26}, "sites": [["Ca", "2a", 0, 0, 0], ["Mn", "4c", 0.0044, 0.462, 0.2548], ["F", "2a", 0, 0.3879, 0], ["F", "2b", 0, 0.5321, 0.5], ["F", "4c", 0.0241, 0.1902, 0.7284], ["F", "4c", 0.0261, 0.7312, 0.2094], ["F", "4c", 0.219, 0.4306, 0.3701], ["F", "4c", 0.2219, 0.4958, 0.8725]], "relaxed_in": "r²SCAN+U (U = 1.7 eV on Mn)", "starting_structure": "a calculated one from the Materials Project"}, "values": {"magnetic_order": "antiferromagnetic", "kind_of_order_is_decided_in_this_method": false, "net_moment_μB_per_formula_unit": 0.0, "site_moments_μB": {"Mn": [2.38, -2.38], "F3": [0.03, -0.03], "F4": [0.04, -0.04], "F5": [0.07, -0.07], "F6": [0.03, -0.03]}, "list_of_orders": [{"order": "spins opposed in all of the Mn–Mn pairs at 3.59 Å, all at 3.66 Å and none at 5.37 Å", "energy_meV_per_magnetic_atom": -0.5}, {"order": "the ground state's order (spins opposed in all of the Mn–Mn pairs at 3.59 Å, all at 3.66 Å and all at 5.37 Å)", "energy_meV_per_magnetic_atom": -0.5}, {"order": "spins opposed in none of the Mn–Mn pairs at 3.59 Å, none at 3.66 Å and all at 5.37 Å", "energy_meV_per_magnetic_atom": -0.2}, {"order": "spins opposed in none of the Mn–Mn pairs at 3.59 Å, all at 3.66 Å and all at 5.37 Å", "energy_meV_per_magnetic_atom": -0.2}, {"order": "parallel spins", "energy_meV_per_magnetic_atom": 0}]}, "ground_state": {"method": "r²SCAN+U", "program": "dft", "energy_above_hull_meV_per_atom": 52}, "notes_on_the_results": {"notes": ["By their coarse meshes of k-points, the list's energies can be several meV off.", "The lowest orders that were compared lie within 1 meV per magnetic atom of each other, so in this method the crystal would order only below about 10 K, if at all, unless other pairs of spins couple more strongly.", "The crystal lies 52 meV per atom above another structure of this formula, one built by analogy with a form of CaFe₂F₁₀, in space group Pban.", "The magnetic order is undecided, since the lowest states are too close to rank with confidence. One of them has a net moment of 6.0 μB per formula unit, and the values are for another. Spins are opposed in all of the Mn–Mn pairs at 3.59 Å and in all at 3.66 Å. The spins form alternating (001) layers, 3.3 Å apart. The pairs that F bridges at over 140° are Mn–F–Mn at 3.59 Å (152°) and 3.66 Å (151°), all opposed.", "This is the lowest state found from ten collinear starts. The list's distances and energies, per Mn, are from rougher runs with fewer k-points, on the structure relaxed from parallel spins. With the full k-points, and relaxed only where that promised a gain, this state lies 0.5 meV per Mn below parallel spins. Relaxing this order promised next to no gain, so its structure is the one to which the parallel start relaxed. The gap depends on the order: in r²SCAN+U and on the same k-points, another state, with a net moment of 6.0 μB per formula unit, has a gap that is 0.60 eV narrower. The list leaves out further states, from −0.1 up."]}}